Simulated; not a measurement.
{"formula": "ReH7C2O5", "space_group": "P-1", "property": "spin–orbit splittings at the band edges", "method": {"name": "r²SCAN with spin–orbit coupling", "program": "dft", "known_error": "In our tests on 11 semiconductors with no atom heavier than tellurium, r²SCAN's split-off energies were typically 5% under the measured ones (in Carrier and Wei, arXiv:cond-mat/0403409), while its gaps are usually too narrow, and its spin splittings have had only one test against measurement (Sakano et al., arXiv:1205.3005)."}, "notes": ["The bands, and so the gap, were made self-consistent with spin–orbit coupling, with no atom moved.", "The crystal has an inversion, which with time reversal keeps every level twofold, so no band's spins are split.", "Coordinates of k are in the reciprocal axes of the conventional cell.", "The remaining notes are on the crystal's structure and ground state.", "In a crystal of molecules, the gap in r²SCAN+rVV10 was typically 35 to 45% narrower than by G₀W₀ in our tests."], "values": {"r²SCAN_gap_without_the_coupling_eV": 3.61, "r²SCAN_gap_with_the_coupling_eV": 3.56, "valence_top_at": "near k = (0.25, −0.33, 0.33)", "conduction_bottom_at": "zone-boundary point k = (0.5, 0, −0.5)", "valence_spin_splitting_meV": 0, "valence_spin_splitting_coefficient_α_eV_Å": 0, "conduction_spin_splitting_meV": 0, "conduction_spin_splitting_coefficient_α_eV_Å": 0}, "structure": {"cell": {"a": 6.175, "b": 6.555, "c": 7.863, "alpha": 109.55, "beta": 100.79, "gamma": 109.32}, "sites": [["Re", "2i", 0.03, 0.2644, 0.1761], ["H", "2i", 0.1064, 0.1502, 0.6691], ["H", "2i", 0.2477, 0.4155, 0.8876], ["H", "2i", 0.36, 0.9689, 0.3184], ["H", "2i", 0.3795, 0.2054, 0.8394], ["H", "2i", 0.3412, 0.7876, 0.5754], ["H", "2i", 0.422, 0.244, 0.5134], ["H", "2i", 0.5178, 0.7704, 0.8373], ["C", "2i", 0.2098, 0.2271, 0.8212], ["C", "2i", 0.4637, 0.1631, 0.3863], ["O", "2i", 0.0698, 0.3079, 0.4086], ["O", "2i", 0.0637, 0.1048, 0.9098], ["O", "2i", 0.1845, 0.5388, 0.1842], ["O", "2i", 0.2714, 0.7931, 0.9122], ["O", "2i", 0.3999, 0.2628, 0.2568]], "relaxed_in": "r²SCAN+rVV10", "starting_structure": "a measured one from the Crystallography Open Database"}, "ground_state": {"method": "r²SCAN+rVV10", "program": "dft", "energy_above_hull_meV_per_atom": 192, "magnetic_order": "none"}, "notes_on_the_results": {"notes": ["Without the coupling, neither edge is a threefold level that lies clear of the other bands, so no split-off energy is given.", "The remaining notes are on the crystal's structure and ground state.", "Its volume ends 6% smaller than in the measured structure from which it began. The calculation leaves out thermal and zero-point expansion."]}, "run_times": {"this_property": ["r²SCAN single point (30 atoms, 36 k-points): 8 s on 4 vCPUs (AMD EPYC).", "r²SCAN single point (30 atoms, 160 k-points): 16 s on 16 vCPUs (AMD EPYC).", "r²SCAN single point with band energies, 3 runs (30 atoms, 36 k-points): from 6 s (bands at 15 k-points) to 10 s (bands at 155 k-points) on 16 vCPUs (AMD EPYC), summing to 24 s.", "r²SCAN+SOC single point with band energies (30 atoms, 36 k-points, with a search for the band edges over many further k-points): 13 s on 16 vCPUs (AMD EPYC).", "Together these used 15 vCPU-minutes."]}}